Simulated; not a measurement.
{"formula": "Ni2As", "space_group": "Cmc2_1", "property": "Bader charges", "method": {"name": "r²SCAN, with Bader's analysis of the density", "program": "our DFT code", "known_error": "In our tests on over 100 crystals, our DFT code's and VASP's mean charges of an element differed by 0.01 e in the median, and by about 0.3 e at most, in perchlorates, where our DFT code's match a calculation with all the electrons."}, "notes": ["Sites are numbered by element in the order of the structure's list, and are given only where an element's atoms differ by 0.05 e or more.", "A Bader charge is not an oxidation state: in a salt it's usually smaller, and in an alloy it also counts how the atoms share the space.", "Our own script averages the atoms' charges, and gives any maximum of the density on a bond between two like atoms of a non-metal or metalloid to those atoms.", "Electrons between the atoms, as in an electride, count as an atom's unless the density has a maximum there."], "values": {"mean_charges_e": {"Ni": 0.12, "As": -0.24}, "charges_of_unlike_sites_e": {"Ni1": 0.2, "Ni2": 0.17, "Ni3": 0.03, "Ni4": 0.07, "As1": -0.2, "As2": -0.28}, "mean_basin_volumes_Å3": {"Ni": 10.9, "As": 14.9}}, "structure": {"cell": {"a": 3.237, "b": 15.127, "c": 5.981}, "sites": [["Ni", "4a", 0, 0.0398, 0], ["Ni", "4a", 0, 0.1697, 0.3877], ["Ni", "4a", 0, 0.3269, 0.5401], ["Ni", "4a", 0, 0.414, 0.1722], ["As", "4a", 0, 0.2018, 0.774], ["As", "4a", 0, 0.4425, 0.7986]], "relaxed_in": "r²SCAN", "starting_structure": "a calculated one, made by putting other elements into a structure from the Materials Project or the Crystallography Open Database and relaxing it with the learned potential PET-OMat"}, "ground_state": {"method": "r²SCAN", "program": "our DFT code", "energy_above_hull_meV_per_atom": 10, "magnetic_order": "none"}, "run_times": {"this_property": ["Our DFT code, r²SCAN single point with Bader charges (12 atoms, 756 k-points): 44 s on 16 vCPUs (AMD EPYC)."]}}